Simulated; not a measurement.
{"formula": "Ti2SnC", "space_group": "P6_3/mmc", "property": "relaxed structure and ground state", "method": {"name": "RPBE", "program": "dft", "in_general": "The crystal is relaxed with density functional theory in a plane-wave PAW code, using RPBE, a GGA functional, with spin. DFT starts from a learned potential's guess (PET-MAD or PET-OMat) where that lies near the starting structure, and from the starting structure too where the guess goes far. A few collinear magnetic orders are tried wherever a moment survives, and the relaxation keeps the starting symmetry unless such an order lowers it. All this is at 0 K, for perfectly ordered crystals, without zero-point energy, spin–orbit coupling, a Hubbard U or long-range dispersion forces."}, "structure": {"cell": {"a": 3.197, "c": 13.92}, "sites": [["Ti", "4f", "1/3", "2/3", 0.5801], ["Sn", "2c", "1/3", "2/3", 0.25], ["C", "2a", 0, 0, 0]], "relaxed_in": "RPBE", "starting_structure": "a calculated one from the Materials Project", "before_relaxation": {"space_group": "P6_3/mmc", "cell": {"a": 3.17, "c": 13.695}, "sites": [["Ti", "4f", "1/3", "2/3", 0.5813], ["Sn", "2c", "1/3", "2/3", 0.25], ["C", "2a", 0, 0, 0]]}}, "values": {"volume_Å3_per_atom": 15.4, "density_g_per_cm3": 6.11, "formation_energy_eV_per_atom": -0.684, "band_gap_eV": 0.0, "magnetic_order": "none"}, "notes_on_the_results": {"notes": ["Relaxed Ti₂SnC: space group P6_3/mmc, 8 atoms in the primitive cell, 15.40 Å³ per atom, 6.11 g/cm³", "Neighbours: Ti has 3 C at 2.16 Å, 9 Ti (3 at 2.89 and 6 at 3.20 Å) and 3 Sn at 3.00 Å. Sn has 6 Ti at 3.00 Å and 6 Sn at 3.20 Å [anticuboctahedron]. C has 6 Ti at 2.16 Å [CTi₆ octahedron, angles 84 to 96°].", "Formation energy: −0.684 eV per atom, from hcp Ti (space group P6_3/mmc), grey Sn (space group Fd-3m) and graphite (space group P6_3/mmc).", "Magnetism: no moments. No lower state came from starting with parallel spins.", "Band gap (RPBE): none, so it is a metal. The density of states at the Fermi level, averaged over about 0.1 eV, is 0.48 per eV per atom."]}, "run_times": {"this_calculation": ["RPBE single point, 5 runs (8 atoms): from 6 s (363 k-points, light settings) to 11 s (1,024 k-points) on 4 vCPUs (Intel Xeon), summing to 39 s.", "RPBE relaxation, 2 runs (8 atoms): 11 s (432 k-points, 6 steps) and 16 s (1,024 k-points, 4 steps) on 4 vCPUs (Intel Xeon).", "RPBE single point with band energies (8 atoms, 432 k-points, bands at 164 k-points): 12 s on 4 vCPUs (Intel Xeon).", "Together these used 5.2 vCPU-minutes."]}}